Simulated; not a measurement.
{"formula": "Ba3Rh(BO3)3", "space_group": "R-3", "property": "spin–orbit splittings at the band edges", "method": {"name": "r²SCAN with spin–orbit coupling", "program": "dft", "known_error": "In our tests on 11 semiconductors with no atom heavier than tellurium, r²SCAN's split-off energies were typically 5% under the measured ones (in Carrier and Wei, arXiv:cond-mat/0403409), while its gaps are usually too narrow, and its spin splittings have had only one test against measurement (Sakano et al., arXiv:1205.3005)."}, "notes": ["The bands, and so the gap, were made self-consistent with spin–orbit coupling, with no atom moved.", "The crystal has an inversion, which with time reversal keeps every level twofold, so no band's spins are split.", "The remaining notes are on the crystal's structure and ground state.", "In our tests on compounds of Rh, Ir, Pd, Pt or Au with oxygen or a halogen, the gap in r²SCAN was typically 30 to 50% narrower than HSE06's, which may itself be too wide."], "caution": "Some of these results are doubtful; see the notes after them.", "structure": {"cell": {"a": 12.573, "c": 9.276}, "sites": [["Ba", "18f", 0.0372, 0.4699, 0.3014], ["Rh", "3a", 0, 0, 0], ["Rh", "3b", 0, 0, 0.5], ["B", "18f", 0.051, 0.1758, 0.2339], ["O", "18f", 0.0135, 0.2549, 0.1863], ["O", "18f", 0.0224, 0.8854, 0.1453], ["O", "18f", 0.0452, 0.1555, 0.3822]], "relaxed_in": "r²SCAN", "starting_structure": "a guess, made by putting other elements into another crystal's structure, and relaxing or resizing it with learned potentials"}, "values": {"r²SCAN_gap_without_the_coupling_eV": 2.23, "r²SCAN_gap_with_the_coupling_eV": 2.22, "valence_top_at": "Γ", "conduction_bottom_at": "Γ", "valence_spin_splitting_meV": 0, "valence_spin_splitting_coefficient_α_eV_Å": 0, "conduction_spin_splitting_meV": 0, "conduction_spin_splitting_coefficient_α_eV_Å": 0}, "ground_state": {"method": "r²SCAN", "program": "dft", "energy_above_hull_meV_per_atom": 0, "magnetic_order": "none"}, "notes_on_the_results": {"notes": ["Without the coupling, the valence edge at Γ has three levels within 194 meV. With it, the second pair of levels there lies 149 meV lower than the first, and the third 278 meV lower. The closest fit to one threefold level has a split-off energy of 155 meV. That doesn't count as a value, since without the coupling another level lies only 233 meV beyond them, and may be among those pairs.", "Without the coupling, the conduction edge isn't a threefold level that lies clear of the other bands, so it gets no split-off energy."]}, "run_times": {"this_property": ["r²SCAN+SOC single point with band energies (32 atoms, 3×3×3 k-mesh, with a search for the band edges over many further k-points): 19 s on 16 vCPUs (AMD EPYC)."]}}